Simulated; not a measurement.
{"formula": "La3AgSiS7", "space_group": "P6_3", "property": "self-trapping of a carrier as a small polaron", "of": {"carrier": "electron"}, "method": {"name": "r²SCAN supercell at one k-point, searched from several distortions in PBEsol, with the carrier's self-interaction avoided by taking its energy from an orbital of the distorted, neutral cell and its forces from a run with a twentieth of it", "program": "VASP 6.6.1, with our DFT code for the permittivities", "known_error": "In 34 cases in oxides and halides, of which only three were free holes, it agreed with measurement on whether a carrier traps itself."}, "notes": ["Only a few of the crystal's bonds and sites were distorted, so a trap elsewhere isn't ruled out.", "The remaining notes are on the crystal's structure and ground state.", "r²SCAN puts Cu's and Ag's filled d levels too high, so such a compound's gap is typically 0.6 to 1.1 eV too narrow, and can close."], "caution": "Some of these results are doubtful; see the notes after them.", "structure": {"cell": {"a": 10.497, "c": 5.817}, "sites": [["Ag", "2a", 0, 0, 0], ["La", "6c", 0.121, 0.3596, 0.0363], ["Si", "2b", "1/3", "2/3", 0.6251], ["S", "2b", "1/3", "2/3", 0.2638], ["S", "6c", 0.0868, 0.2637, 0.5243], ["S", "6c", 0.1194, 0.5935, 0.7659]], "relaxed_in": "r²SCAN", "starting_structure": "a measured one from the Crystallography Open Database"}, "values": {"trapping_energy_eV": 0.0}, "ground_state": {"method": "r²SCAN", "program": "our DFT code", "energy_above_hull_meV_per_atom": 0, "magnetic_order": "none"}, "notes_on_the_results": {"notes": ["The supercell has 48 atoms, and its images lie 10.5 Å apart. In that cell, at one mean-value k-point, away from Γ, VASP relaxed one starting distortion with PBEsol, in which it never bound the electron, and then that one with r²SCAN. In r²SCAN, at that k-point, the undistorted cell's lowest empty orbital is 90% on La and 7% on S, counting only what lies within spheres about the atoms, which would miss much of it if it is s-like.", "No self-trapped electron was found. From the likeliest starting structure it spread too far to count as localised in both functionals, even when the forces that it exerts on the atoms were artificially increased. So the trapping energy is given as 0. A large polaron, wider than the cell, isn't ruled out.", "A starting distortion around a single atom was calculated for La, and for no other element. Much of the conduction-band bottom lies on La, whose 4f levels r²SCAN puts too low, so the result is less certain than usual."]}, "run_times": {"this_property": ["Our DFT code, r²SCAN single point (24 atoms, 36 k-points): 22 s on 4 vCPUs (AMD EPYC).", "Our DFT code, r²SCAN DFPT Γ-point phonons, permittivity and Born charges with their ground state (24 atoms, 45 k-points, further k-points of its own for the field's response): 2.6 min on 16 vCPUs (AMD EPYC).", "pydefect, finite-size charge corrections: 3 s on 4 vCPUs (AMD EPYC)."]}}